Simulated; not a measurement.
{"formula": "YCuTeS", "space_group": "P2_1/c", "property": "point defect", "of": {"defect": "Zr on Y's site"}, "method": {"name": "DD-RSH-CAM supercell at one k-point, with the atoms held where r²SCAN left them after a search in PBEsol, and corrected for its size", "program": "VASP 6.6.1, with our DFT code for the band gap and the permittivities, and pydefect 0.10.1 for the correction", "known_error": "Seventeen donors' levels were 0.19 eV from measured ones on average, but the six deeper than 0.1 eV were 0.4 off and the worst 1.7."}, "notes": ["Charges from +1 to −1 were calculated, in a supercell of 48 atoms whose images lie 9.7 Å apart. There, at one mean-value k-point, away from Γ, VASP relaxed eleven defect structures with PBEsol, and then, with r²SCAN, the best at each charge that the defect held. A relaxation stops, often at its first step in the second functional, once it is predicted to gain under 4 meV more in the first or 8 meV in the second, and that gain is counted. One that runs out of steps may have up to 50 meV left. The size correction (after Kumagai and Oba) uses a static permittivity of 20 to 37 by axis.", "Where Zr has a partly filled d or f shell, its levels are less sure, since its structures and spins come from semilocal functionals, and a hybrid too can misplace such a shell.", "Only the nearest neighbours are listed, so longer bonds may be left out.", "The remaining notes are on the crystal's structure and ground state.", "r²SCAN puts Cu's and Ag's filled d levels too high, so such a compound's gap is typically 0.6 to 1.1 eV too narrow, and can close.", "With spin–orbit coupling a gap in r²SCAN is usually too narrow, so it needn't be nearer the real one than the gap without."], "values": {"host_band_gap_eV": 1.17, "stable_charges": [1, 0], "transition_levels": [{"charges": "+1/0", "above_valence_band_eV": 0.89, "below_conduction_band_eV": 0.28}]}, "structure": {"cell": {"a": 6.309, "b": 7.42, "c": 7.441, "beta": 92.73}, "sites": [["Y", "4e", 0.1377, 0.0227, 0.2699], ["Cu", "4e", 0.4229, 0.6543, 0.4637], ["Te", "4e", 0.3791, 0.1115, 0.7242], ["S", "4e", 0.0774, 0.7322, 0.4993]], "relaxed_in": "r²SCAN", "starting_structure": "a guess, made by putting other elements into another crystal's structure, and relaxing or resizing it with learned potentials"}, "ground_state": {"method": "r²SCAN", "program": "our DFT code", "energy_above_hull_meV_per_atom": 35, "magnetic_order": "none"}, "notes_on_the_results": {"notes": ["VASP then ran DD-RSH-CAM on three of the defect's structures and on the perfect cell, with the atoms held. Those are the states that were stable in r²SCAN or might become so, with any other spin that lay lowest in PBEsol but that neither of the two could hold, and the hybrid hasn't tested any other charge. The valence-band top is the perfect cell's highest level, moved by r²SCAN's step from its k-point to the true top, and the gap of 1.2 eV is DD-RSH-CAM's by our DFT code. These values leave out spin–orbit coupling, which narrows the ground state's gap by 0.10 eV. DD-RSH-CAM's share of exact exchange falls from 100% at short range to 9% at long range, which is the inverse of the crystal's electronic permittivity, and is half way between at 0.4 Å. In our tests DD-RSH-CAM gives Cu₂O its measured gap, but makes those of CuCl, CuBr and CuI 0.5 to 0.8 eV too wide.", "As the Fermi level rises through the gap, the defect's charge goes from +1 to 0. (+1/0) lies 0.89 eV above the valence-band top and 0.28 eV below the conduction-band bottom. No negative state was found to be stable in the gap (though the crossing (0/−1) lies only 0.18 eV inside the conduction band).", "Counting from the valence-band top, the study from r²SCAN's energies, in HSE06's gap of 1.1 eV, has (+1/0) at 1.00 eV. That puts (+1/0) 0.14 eV below HSE06's conduction-band bottom.", "At a charge of +1, it has 4 S at 2.59 to 2.90 Å, 4 Te at 3.03 to 3.78 Å and 1 Cu at 3.13 Å, where Y had 4 S at 2.78 to 2.88 Å, 4 Te at 3.14 to 3.70 Å and 1 Cu at 3.25 Å. At a charge of 0, with one unpaired electron and 77% of the atoms' spin on one Zr, it has 4 S at 2.66 to 2.87 Å, 4 Te at 3.10 to 3.77 Å and 1 Cu at 3.18 Å, where Y had 4 S at 2.78 to 2.88 Å, 4 Te at 3.14 to 3.70 Å and 1 Cu at 3.25 Å."]}, "run_times": {"this_property": ["Our DFT code, r²SCAN DFPT permittivity and Born charges with their ground state (16 atoms, 108 k-points, 441-point k-mesh for the density and further k-points of its own for the field's response): 9.6 min on 16 vCPUs (Intel Xeon).", "Our DFT code, RPA@r²SCAN dielectric matrix at one q-point with its ground state (16 atoms, 2 k-points, 1,452 empty bands, 150 eV screening cutoff): 50 s on 16 vCPUs (Intel Xeon).", "Our DFT code, DD-RSH-CAM single point, 2 runs (16 atoms, 54 k-points): 4.2 to 5.3 min each on 16 vCPUs (Intel Xeon).", "Our DFT code, DD-RSH-CAM's screened stand-in single point with band energies (16 atoms, 54 k-points, bands at 1 k-point): 3.5 min on 16 vCPUs (AMD EPYC).", "Our DFT code, r²SCAN single point (16 atoms, 36 k-points): 15 s on 4 vCPUs (Intel Xeon).", "Our DFT code, HSE06 single point with band energies (16 atoms, 54 k-points, bands at 1 k-point): 4.4 min on 16 vCPUs (AMD EPYC).", "Our DFT code, HSE06 single point (16 atoms, 54 k-points): 3.6 min on 16 vCPUs (AMD EPYC).", "Our DFT code, r²SCAN single point with band energies (16 atoms, 54 k-points, bands at 4 k-points): 19 s on 4 vCPUs (Intel Xeon).", "Our DFT code, r²SCAN DFPT Γ-point phonons, permittivity and Born charges with their ground state (16 atoms, 108 k-points, 441-point k-mesh for the density and further k-points of its own for the field's response): 6.4 min on 16 vCPUs (AMD EPYC).", "pydefect, finite-size charge corrections, 16 runs: 2 to 3 s each on 4 vCPUs, summing to 34 s.", "Its runs, timed or not, include those on the perfect crystal, and the semilocal search for the defect's structures."]}}